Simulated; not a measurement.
{"formula": "NdIrGe", "space_group": "Pnma", "property": "electric field gradients and quadrupole couplings", "method": {"name": "r²SCAN", "program": "our DFT code", "known_error": "These runs use's own PAW data, which differ from the ground state's."}, "notes": ["The gradients are for atoms at rest. Vzz is the tensor's principal value of largest size. A coupling is the size of eQVzz/h, for the isotope's tabulated quadrupole moment Q (Stone, IAEA, INDC(NDS)-0833, 2021).", "Spin–orbit coupling is left out, which can move the gradients at and beside Ir. In our tests it moved some heavy elements' by next to nothing, and Bi's in Bi₂Se₃ by over half.", "In our tests on five metals of lanthanides with 4f in the core, each relaxed in both codes, our DFT code's and VASP's gradients at atoms other than the lanthanide and Pt differed by up to a quarter, and small ones and their asymmetries by more.", "Any hyperfine field from the 4f moments of Nd is left out.", "The remaining notes are on the crystal's structure and ground state.", "Nd is calculated as trivalent, with its 4f electrons held in the core, so their moment and levels are left out. Its PAW file is pslibrary's, regenerated with an added f projector that was set by agreement with VASP.", "The ground state's values with spin–orbit coupling are our DFT code's without it, plus the changes that VASP finds in r²SCAN, since our DFT code can't add it with our PAW files that hold 4f electrons in the core."], "caution": "Some of these results are doubtful; see the notes after them.", "structure": {"cell": {"a": 7.203, "b": 4.456, "c": 7.498}, "sites": [["Nd", "4c", 0.0164, 0.25, 0.1959], ["Ir", "4c", 0.3036, 0.25, 0.9094], ["Ge", "4c", 0.1779, 0.25, 0.585]], "relaxed_in": "r²SCAN", "starting_structure": "a calculated one from the Materials Project"}, "values": {"sites": {"Nd": {"Vzz_1e21_V_per_m2": null}, "Ir": {"Vzz_1e21_V_per_m2": 21.7, "asymmetry": 0.2, "Vzz_axis": "at 83° to its shortest bond (to Ge)", "isotope": "191Ir", "quadrupole_coupling_size_MHz": 429, "highest_NQR_line_MHz": 216}, "Ge": {"Vzz_1e21_V_per_m2": 6.16, "asymmetry": 0.08, "isotope": "73Ge", "quadrupole_coupling_size_MHz": 29.2, "highest_NQR_line_MHz": 4.86}}}, "ground_state": {"method": "r²SCAN", "program": "our DFT code", "energy_above_hull_meV_per_atom": 11, "magnetic_order_without_4f_moments": "none"}, "notes_on_the_results": {"notes": ["In 10²¹ V/m², Vzz comes out as +5.3 (asymmetry 0.49) at Nd. That isn't given as a value, since the 4f electrons are frozen as a round shell, which leaves out their own gradient.", "By Löwdin's projections in our DFT code, Ir's d orbitals hold 8.09 electrons, and dxy + dx²−y² − (dxz + dyz)/2 − dz² is 0.00, with z along the axis of Vzz. These counts move charge from anions to cations, so they compare only between sites with like neighbours, and to about 0.03 electron. A positive imbalance makes Vzz more positive, but uneven p orbitals, which aren't counted, often outweigh it.", "The gradient at Ir is less sure than the known error says.", "At Ge, a coarser mesh of k-points may change the gradient by up to a quarter, or by 0.04 × 10²¹ V/m² where it is small.", "The remaining notes are on the crystal's structure and ground state.", "Learned potentials relaxed some other structures of this formula and put them higher, and DFT didn't calculate them, so one may still be lower."]}, "run_times": {"this_property": ["Our DFT code, r²SCAN single point with electric field gradients (12 atoms, 720 k-points): 2.8 min on 4 vCPUs (Intel Xeon).", "Our DFT code, r²SCAN single point with electric field gradients on a coarser k-mesh as a check (12 atoms, 400 k-points): 35 s on 4 vCPUs (Intel Xeon).", "Our DFT code, r²SCAN single point (12 atoms, 400 k-points): 15 s on 16 vCPUs (AMD EPYC).", "Together these used 18 vCPU-minutes."]}}